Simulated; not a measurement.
{"formula": "Cs3Np2OCl10", "space_group": "C2/m", "property": "magnetic ground state among collinear orders", "method": {"name": "r²SCAN+U (U = 1 eV on Np)", "program": "dft", "known_error": "Our tests don't give its error for the magnetic order of a compound of Np or Pu, and it can choose the wrong order, or give one to a crystal that really has none."}, "notes": ["The moments are spins alone, and a site's is that within a sphere whose radius is about 0.4 of its atom's shortest bond.", "A label such as Np1 counts that element's sites, in the structure's order.", "The values with spin–orbit coupling rest on a further run, with no atom moved and the spins started along c. All the others leave it out. A small change in an actinide's spin doesn't show that the coupling matters little.", "The moments on neptunium are the spins alone, without the orbital moment, which opposes the spin and is usually as large or larger. The real moments on neptunium, and their order, may be quite different, or they may vanish.", "With spin–orbit coupling a gap in r²SCAN+U is usually too narrow, so it needn't be nearer the real one than the gap without."], "caution": "Some of these results are doubtful; see the notes after them.", "structure": {"cell": {"a": 18.543, "b": 10.965, "c": 10.966, "beta": 90.35}, "sites": [["Cs", "4g", 0, 0.2409, 0], ["Cs", "4h", 0, 0.2419, 0.5], ["Cs", "4i", 0.2498, 0, 0.7512], ["Np", "4i", 0.1408, 0, 0.2517], ["Np", "4i", 0.3638, 0, 0.2497], ["O", "4i", 0.2612, 0, 0.2531], ["Cl", "4i", 0.0001, 0, 0.7508], ["Cl", "4i", 0.136, 0, 0.4897], ["Cl", "4i", 0.1373, 0, 0.0135], ["Cl", "4i", 0.3679, 0, 0.487], ["Cl", "4i", 0.3714, 0, 0.0129], ["Cl", "4i", 0.4995, 0, 0.7486], ["Cl", "8j", 0.1317, 0.263, 0.7518], ["Cl", "8j", 0.1349, 0.2383, 0.2514]], "relaxed_in": "r²SCAN+U (U = 1 eV on Np)", "starting_structure": "a guess, made by putting other elements into another crystal's structure, and relaxing or resizing it with learned potentials"}, "values": {"magnetic_order": "ferromagnetic", "kind_of_order_is_decided_in_this_method": false, "net_moment_μB_per_formula_unit": 5.0, "magnetisation_T": 0.1, "site_moments_μB": {"Np1": 2.63, "Np2": 1.75, "O": -0.13, "Cl6": -0.09}, "with_spin_orbit": {"sizes_of_spin_moments_μB": {"Np": {"from": 1.61, "to": 2.49}}, "net_spin_moment_μB_per_formula_unit": 4.74}, "without_it_on_the_same_k_points": {"sizes_of_spin_moments_μB": {"Np": {"from": 1.75, "to": 2.63}}, "net_spin_moment_μB_per_formula_unit": 5.0}, "list_of_orders_from_another_structure_or_filling": [{"order": "spins opposed in none of the Np–Np pairs at 4.09 Å and all at 7.54 Å", "energy_meV_per_magnetic_atom": 0.0}, {"order": "parallel spins", "energy_meV_per_magnetic_atom": 0}, {"order": "spins opposed in none of the Np–Np pairs at 4.09 Å and half at 7.54 Å", "energy_meV_per_magnetic_atom": 0.0}, {"order": "spins opposed in all of the Np–Np pairs at 4.09 Å and all at 7.54 Å", "energy_meV_per_magnetic_atom": 52}]}, "ground_state": {"method": "r²SCAN+U", "program": "dft", "energy_above_hull_meV_per_atom": 13}, "notes_on_the_results": {"notes": ["By their coarse meshes of k-points, the list's energies can be several meV off.", "The runs in the list of orders had another structure, spin state or filling of the orbitals than the ground state, so their energies don't measure the coupling of its spins.", "The crystal's relaxation began in space group I4/mmm with 16 atoms in the primitive cell, and didn't keep that symmetry.", "The magnetic order is undecided, since an order that lay near or below parallel spins in rougher runs has no final run on this structure. The values are for the lowest that has one. The pairs that O bridges at over 140° are Np–O–Np at 4.13 Å (178°).", "This is the lowest state found from 13 collinear starts. The list's distances and energies, per Np, are from rougher runs with fewer k-points, on the structure to which parallel spins first relaxed. With the two compared states relaxed and with the full k-points, the best other state (spins opposed in all of the pairs at 4.09 Å and half at 7.54 Å) lies 0.8 meV per Np higher. The list leaves out further states, from +53 up.", "Parallel spins gain 129 meV per Np by a distortion that changes the crystal's symmetry, to which an opposed order led. Much of that gain may come from another filling of the f orbitals, and not from the atoms' moves.", "Another order, which lay level with parallel spins in the rougher runs, has no final run on this state's structure. So their lead may be smaller.", "The electrons with a U may settle in several states, and this is the lowest that a search found in this cell. The orbitals with a U have less symmetry than the starting structure, and the atoms were free to follow. An order of f orbitals can distort a crystal far more here than it really does. A run that starts from free atoms' orbitals, with high parallel spins, ends instead in a metal. That lies 73 meV per atom above the lowest state that a search of the orbitals finds, with both on a starting guess that a learned potential had relaxed and DFT hadn't.", "The ground state's band edges weren't searched for again with spin–orbit coupling, so its gap with that may be too wide."]}}